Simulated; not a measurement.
{"formula": "Rb2CaMnBr6", "space_group": "R-3", "property": "electric field gradients and quadrupole couplings", "method": {"name": "r²SCAN+U+rVV10 (U = 1.7 eV on Mn)", "program": "dft", "known_error": "In our tests on 74 crystals, none a known magnet or with a U, 83 quadrupole couplings lay typically 10% from the measured ones, but small ones can be far off, and in four salts with nearly degenerate d orbitals Fe's Mössbauer splittings were mostly 1.6 to 3 times too large."}, "notes": ["The gradients are for atoms at rest. Vzz is the tensor's principal value of largest size. A coupling is the size of eQVzz/h, for the isotope's tabulated quadrupole moment Q (Stone, IAEA, INDC(NDS)-0833, 2021).", "The gradients are those of the magnetic state, whose order, uneven filling of the orbitals or slight distortion can give a site a gradient or an asymmetry that the structure's symmetry forbids. Where it makes a site's atoms differ, the largest is given. An NQR line leaves out the hyperfine field of that order, which would split it.", "The remaining notes are on the crystal's structure and ground state.", "In our tests on five chlorides and bromides, the gap in r²SCAN with a U was up to 1.5 eV too narrow.", "r²SCAN+U+rVV10 can choose the wrong magnetic order, or give one to a crystal that really has none."], "structure": {"cell": {"a": 7.773, "c": 18.52}, "sites": [["Rb", "6c", 0, 0, 0.252], ["Ca", "3a", 0, 0, 0], ["Mn", "3b", 0, 0, 0.5], ["Br", "18f", 0.0118, 0.4481, 0.2482]], "relaxed_in": "r²SCAN+U+rVV10 (U = 1.7 eV on Mn)", "starting_structure": "a calculated one from the Alexandria database"}, "values": {"sites": {"Rb": {"Vzz_1e21_V_per_m2": 1.5, "asymmetry": 0.0, "isotope": "87Rb", "quadrupole_coupling_size_MHz": 4.85, "highest_NQR_line_MHz": 2.42}, "Ca": {"Vzz_1e21_V_per_m2": 0.43, "asymmetry": 0.0, "isotope": "43Ca", "quadrupole_coupling_size_MHz": 0.421, "highest_NQR_line_MHz": 0.09}, "Mn": {"Vzz_1e21_V_per_m2": 0.33, "asymmetry": 0.0, "isotope": "55Mn", "quadrupole_coupling_size_MHz": 2.66, "highest_NQR_line_MHz": 0.798}, "Br": {"Vzz_1e21_V_per_m2": 14.3, "asymmetry": 0.06, "Vzz_axis": "towards a neighbouring Mn", "isotope": "79Br", "quadrupole_coupling_size_MHz": 107, "highest_NQR_line_MHz": 53.3}}}, "ground_state": {"method": "r²SCAN+U+rVV10", "program": "dft", "energy_above_hull_meV_per_atom": 21, "magnetic_order": "antiferromagnetic"}, "notes_on_the_results": {"notes": ["Among the atoms of Br, Vzz lies along 3 different directions.", "By Löwdin's projections, Br's p orbital along the axis of Vzz holds 1.80 electrons, and the two across it 1.92 each on average. These counts move charge from anions to cations, so they compare only between sites with like neighbours, and to about 0.03 electron. In our tests an imbalance of under 0.2 electron followed the gradient poorly.", "The remaining notes are on the crystal's structure and ground state.", "The spins lie 7.6 Å or more apart and hardly couple, so they would be paramagnetic at all but the lowest temperatures."]}, "run_times": {"this_property": ["r²SCAN+U+rVV10 single point with electric field gradients (20 atoms, 64 k-points, spin-polarised): 32 s on 16 vCPUs (AMD EPYC).", "r²SCAN+U+rVV10 single point (20 atoms, 64 k-points, spin-polarised): 54 s on 16 vCPUs (Intel Xeon).", "Together these used 23 vCPU-minutes."]}}